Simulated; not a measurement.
{"formula": "Sr3BiRhO6", "space_group": "R-3c", "property": "large polarons", "method": {"name": "r²SCAN, by Fröhlich's model and Feynman's solution of it, from the band masses, the Born charges and the vibrations at Γ", "program": "dft", "known_error": "In our tests on six simple semiconductors and halides, the electrons' coupling lay within 20% of the value that follows from measurements in five (listed by Devreese, arXiv:cond-mat/0004497) and was half of it in CuCl (whose measured phonon we took from memory), and holes, edges of d or f bands and compounds of Pb, Bi or Po weren't tested."}, "notes": ["Spin–orbit coupling is left out. Where an edge is made of the levels of Bi, other than s levels, it can change that carrier's mass severalfold, and the other values change with the mass.", "Masses are in electron masses, at the polar phonons' energy from each band edge, and α is the Fröhlich coupling. The model leaves out short-range forces, which can trap a carrier whatever its α.", "Here k is in the reciprocal vectors of the cell that is given.", "The remaining notes are on the crystal's structure and ground state.", "With spin–orbit coupling a gap in r²SCAN is usually too narrow, so it needn't be nearer the real one than the gap without."], "caution": "Some of these results are doubtful; see the notes after them.", "structure": {"cell": {"a": 9.733, "c": 11.765}, "sites": [["Sr", "18e", 0.3684, 0, 0.25], ["Bi", "6a", 0, 0, 0.25], ["Rh", "6b", 0, 0, 0], ["O", "36f", 0.0241, 0.1824, 0.3946]], "relaxed_in": "r²SCAN", "starting_structure": "a guess, made by putting other elements into another crystal's structure, and relaxing or resizing it with learned potentials"}, "values": {"electron_frohlich_coupling": 5.6, "electron_polaron_binding_meV": null, "electron_polaron_mass_m_e": null, "hole_frohlich_coupling": 3.61, "hole_polaron_binding_meV": 183, "hole_polaron_mass_m_e": 5.5, "mean_longitudinal_polar_phonon_meV": 48}, "ground_state": {"method": "r²SCAN", "program": "dft", "energy_above_hull_meV_per_atom": 0, "magnetic_order": "none"}, "notes_on_the_results": {"notes": ["ε∞ is 5.29 and ε₀ is 20.1, and 1/ε∞ − 1/ε₀, as a mean over directions, is 0.139. The longitudinal polar modes that screen most lie between 29 and 69 meV.", "Electrons, at a point near k = (0, 0.19, 0.42): the conductivity mass is 5.0, and α uses ⟨√m⟩² = 5.5. Summed over the polar modes, α is 5.60, and with a mean phonon of 48 meV the length √(ħ/2mω) is 3.8 Å. The polaron is bound by 299 meV, and its mass is 30. By direction and band, the masses run from about 2.1 to 16 or more, so one mass stands for them only roughly. The polaron's binding and mass count as no value, since so strongly coupled a carrier may well trap itself and hop, which a large polaron's model doesn't describe.", "Holes, at a point near k = (0.03, 0, 0.96): the conductivity mass is 2.3, and α uses ⟨√m⟩² = 2.2. Summed over the polar modes, α is 3.61, and with a mean phonon of 48 meV the length √(ħ/2mω) is 5.9 Å. The polaron is bound by 183 meV, and its mass is 5.5. By direction and band, the masses run from about 1.2 to 3.8 or more, so one mass stands for them only roughly. So heavy a carrier, with so short a length, may really be a small polaron, which this model doesn't describe.", "Each band within 0.12 eV of an edge is calculated out to 0.4 Å⁻¹ from it, and interpolated smoothly between the calculated directions. The conductivity mass is from the carriers' mean squared speed in those bands, by Boltzmann's weights. Their kT is set to two fifths of the phonons' energy, so that a parabolic band's current would be carried at that energy.", "For the coupling and the range of masses, a band is taken as a parabola in each direction, which understates α and the polaron's mass where it flattens further out. Where it doesn't reach the phonons' energy, the parabola is fitted where it comes nearest to that, and is rough. In the coupling, a split-off band counts by its Boltzmann factor at 300 K, or is left out if it's over 0.04 eV away and flat in some direction. A polaron's mass is the conductivity mass times the factor that Feynman's whole solution gives for the ellipsoid that best fits its band.", "The remaining notes are on the crystal's structure and ground state.", "Without spin–orbit coupling, a wide gap in r²SCAN of an oxide of Bi is typically within about 10% of the measured edge of absorption."]}, "run_times": {"this_property": ["r²SCAN DFPT Γ-point phonons, permittivity and Born charges with their ground state (22 atoms, 54 k-points, further k-points of its own for the field's response): 1.9 min on 16 vCPUs (Intel Xeon).", "r²SCAN single point with band energies, 2 runs (22 atoms, 32 k-points): 14 s (bands at 204 k-points) and 35 s (bands at 197 k-points) on 16 vCPUs.", "r²SCAN single point with band energies, 5 runs (22 atoms, 32 k-points): from 8 s (bands at 1 k-point) to 12 s (bands at 12 k-points) on 4 vCPUs (AMD EPYC), summing to 49 s.", "Together these used 46 vCPU-minutes."]}}